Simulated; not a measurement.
{"formula": "Ti2WFe5B2", "space_group": "P4/mbm", "property": "electric field gradients and quadrupole couplings", "method": {"name": "r²SCAN", "program": "dft", "known_error": "In our tests on 74 crystals, 83 quadrupole couplings of various elements lay typically 10% from the measured ones, and within 25% four times in five, though small ones can be far off."}, "notes": ["The gradients are for atoms at rest. Vzz is the tensor's principal value of largest size. A coupling is the size of eQVzz/h, for the isotope's tabulated quadrupole moment Q (Stone, IAEA, INDC(NDS)-0833, 2021). A site's number counts its element's sites in the structure's order.", "Spin–orbit coupling is left out, which can move the gradients at and beside W. In our tests it moved some heavy elements' by next to nothing, and Bi's in Bi₂Se₃ by over half.", "We haven't compared a gradient at W with measurement, so the known error doesn't cover it.", "The remaining notes are on the crystal's structure and ground state.", "r²SCAN puts the magnetic metals Cr, Fe and Co too low in energy beside many of their compounds, so one that has been made can seem unstable, most of all where that element is among its competing phases."], "caution": "Some of these results are doubtful; see the notes after them.", "values": {"sites": {"Ti": {"Vzz_1e21_V_per_m2": 0.9, "asymmetry": 0.62, "isotope": "49Ti", "quadrupole_coupling_size_MHz": 5.4, "highest_NQR_line_MHz": 1.11}, "W": {"Vzz_1e21_V_per_m2": -10.6, "asymmetry": 0.0}, "Fe1": {"Vzz_1e21_V_per_m2": 6.29, "asymmetry": 0.43}, "Fe2": {"Vzz_1e21_V_per_m2": 4.48, "asymmetry": 0.45}, "B": {"Vzz_1e21_V_per_m2": -0.11, "asymmetry": 0.17, "Vzz_axis": "along c", "isotope": "11B", "quadrupole_coupling_size_MHz": 0.104, "highest_NQR_line_MHz": 0.052}}}, "structure": {"cell": {"a": 8.649, "c": 2.867}, "sites": [["Ti", "4g", 0.174, 0.674, 0], ["W", "2a", 0, 0, 0], ["Fe", "2c", 0, 0.5, 0.5], ["Fe", "8j", 0.0707, 0.2185, 0.5], ["B", "4g", 0.3802, 0.8802, 0]], "relaxed_in": "r²SCAN", "starting_structure": "a calculated one from the Alexandria database"}, "ground_state": {"method": "r²SCAN", "program": "dft", "energy_above_hull_meV_per_atom": 161, "magnetic_order": "none"}, "notes_on_the_results": {"notes": ["By Löwdin's projections, B's p orbital along the axis of Vzz holds 0.92 electrons, and the two across it 0.98 each on average. These counts move charge from anions to cations, so they compare only between sites with like neighbours, and to about 0.03 electron. In our tests an imbalance of under 0.2 electron followed the gradient poorly.", "At Ti, W, Fe1 and Fe2, a coarser mesh of k-points may change the gradient by up to a quarter, or by 0.04 × 10²¹ V/m² where it is small."]}, "run_times": {"this_property": ["r²SCAN single point with electric field gradients (20 atoms, 864 k-points): 24 s on 16 vCPUs (AMD EPYC).", "r²SCAN single point with electric field gradients (20 atoms, 384 k-points): 42 s on 4 vCPUs (AMD EPYC).", "r²SCAN single point (20 atoms, 384 k-points): 63 s on 4 vCPUs (AMD EPYC).", "Together these used 13 vCPU-minutes."]}}